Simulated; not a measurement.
{"formula": "Pt2Te", "space_group": "Cmcm", "property": "optical response and colour of a metal", "method": {"name": "r²SCAN+rVV10", "program": "dft", "known_error": "In our tests on 21 metals, its reflectance near 633 nm missed the measured one by 4 percentage points in the median, but by 19 to 28 in copper, TiN and AuAl₂, and in an earlier test by 38 in VN."}, "notes": ["The spectrum is that of independent particles, without local fields or spin–orbit coupling. The free electrons' damping isn't calculated, but taken as 0.1 eV. The transitions between bands are smeared by 0.1 eV, and their lifetimes, which would smooth peaks and dips, are left out.", "A reflectance is a flat surface's at normal incidence, and the colour is that of its mirror reflection in daylight. They and ε are means over polarisations. The film is free-standing and has that mean ε, and the sunlight is AM1.5G. The sphere is far smaller than the wavelength, and a value for a range is a mean over photon energy.", "Local fields would change ε most for light polarised perpendicular to its layers.", "The lowest plasmon is taken as the first energy at which ε₁ rises through zero with an ε₂ under 2, or under 5 if that zero is sharp. The strongest peak of energy loss can lie far higher. Over 8 eV ε₁ often grazes zero, so the plasmon can be many eV wide, and another zero could have counted. Its energy hasn't been tested against measurement."], "values": {"unscreened_plasma_energy_of_free_electrons_eV": 3.63, "least_unscreened_plasma_energy_over_polarisations_eV": 2.86, "polarisation_of_plasmon_and_onset": "along c", "lowest_plasmon_eV": 14.31, "interband_onset_eV": null, "reflectance_percent": {"450 nm": 53, "550 nm": 56, "633 nm": 58, "650 nm": 58}, "permittivity_at_633_nm": {"ε1": -3.6, "ε2": 20}, "interband_ε2": {"0.5 eV": 68, "0.75 eV": 59, "1 eV": 49, "1.25 eV": 34, "1.5 eV": 26, "2 eV": 19, "3 eV": 13, "5 eV": 5.9}, "plasmonic_quality_−ε1/ε2_at_633_nm": 0.18, "colour_CIELAB": {"L*": 79, "a*": 1, "b*": 2, "C*": 3}, "sunlight_absorbed_by_an_opaque_piece_percent": 39, "daylight_through_a_10_nm_film_percent": 24, "width_of_hyperbolic_range_eV": 0.0, "absorption_of_a_small_sphere_in_water_um2_per_um3": {"400 to 700 nm": 15, "700 to 1350 nm": 4.4}, "mean_interband_ε2_from_800_to_2500_nm": 46}, "structure": {"cell": {"a": 3.945, "b": 16.033, "c": 3.927}, "sites": [["Pt", "4c", 0, 0.0614, 0.25], ["Pt", "4c", 0, 0.431, 0.25], ["Te", "4c", 0, 0.8259, 0.25]], "relaxed_in": "r²SCAN+rVV10", "starting_structure": "a calculated one from the Alexandria database"}, "ground_state": {"method": "r²SCAN+rVV10", "program": "dft", "energy_above_hull_meV_per_atom": 85, "magnetic_order": "none"}, "notes_on_the_results": {"notes": ["The free electrons' plasma energy is 3.63 eV (3.7 along a, 2.9 along b and 4.2 along c). The plasmon is given for light polarised along c, where the crystal conducts best. That polarisation's ε₁ first rises through zero at 0.65 eV, but with an ε₂ of 75 that is too damped to count as a plasmon. The lowest zero that is sharp, or has little loss, is the plasmon at 14.31 eV.", "For light polarised along c, the ε₂ of the transitions between bands is already over 1 at 0.3 eV, the lowest energy that is looked at, so no onset is given. A clear window, in which it stays under 1 just above the plasmon, is looked for only where the plasmon lies under 5 eV.", "At 633 nm, by axis, ε is −4.9 + 22i along a, 3.7 + 18i along b and −9.4 + 19i along c. Depending on the polarisation, it reflects 60% along a, 49% along b and 64% along c, a contrast of 15 points.", "The absorption of a small sphere of it in water has no strong, clear peak between 0.5 and 5 eV, but rises to 69 μm² per μm³ by 5 eV. The sphere's plasmon needs ε₁ near −3.5 and a small ε₂.", "From 1.12 eV to 4.03 eV, ε₁ is negative for one polarisation and positive for another, and that is the widest of several such stretches. But to count as hyperbolic it has to be larger in size than ε₂ in both, and no such range is 0.05 eV wide. Within that stretch it comes nearest at 1.34 eV, where ε is −15 + 37i along a, 9.4 + 20i along b and −18 + 38i along c."]}, "run_times": {"this_property": ["r²SCAN+rVV10 single point with independent-particle optics (6 atoms, 512 k-points, 256-point k-mesh for the optics, 110 bands, k·p interpolation between the k-points): 93 s on 4 vCPUs (AMD EPYC)."]}}